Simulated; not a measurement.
{"subject": "a clean grain boundary", "material": "Ga2O3 (β phase)", "boundary": "(-203) twin boundary", "method": "Plane-wave PAW DFT in our DFT code, at 0 K, without vibrations or spin–orbit coupling. The cell is a periodic bicrystal of 160 atoms, with two equivalent boundaries about 16 Å apart. r²SCAN relaxed its atoms (to 0.01 eV/Å, from a shaken start in place of the program's test for saddles) and its third vector, with the other two held at r²SCAN's bulk lattice. The boundary's energy is the bicrystal's excess over the perfect crystal, on the same k-points in the plane. The work of separation is the energy to part one boundary into two faces in the same repeat, so it has no plastic work and no larger reconstruction. The faces are as the cut leaves them, and may keep part of the boundary. r²SCAN relaxed the faces on a coarser mesh, and their energy is on the bicrystal's. The values in HSE06 and PBEsol are single points on r²SCAN's structures, scaled evenly to each method's own bulk volume. The bicrystal's mesh has 7 k-points, a Gaussian smearing of 0.01 eV is extrapolated to none, and the smooth cutoff's middle is 540 eV in r²SCAN, 510 eV in HSE06 and 510 eV in PBEsol. The search for lower electronic states was on for these energies.", "search": "Potentials only proposed the structures. 4,344 trials, many with annealing, varied the grains' slide and the boundary's number of atoms, in one coincidence cell alone, at the crystal's own composition. Most ran on the learned potential NEP89, and the learned potential PET-MAD ranked the best. The first two searches, which were independent, ended on the same energy. r²SCAN relaxed 4 candidates, and this is the lowest that ended soundly, or the simplest within 0.003 J/m² plus 0.7% of it. The cut is the weakest that the potential found among 39 flat and wavy ones.", "lab_check": "Too few measurements could be compared to pass or fail our energies of oxides' boundaries. The mean error of r²SCAN was 0.83 J/m² for 2 loosely measured polycrystals, MgO and Al₂O₃ (45% of their size). Two or three ordered boundaries stood for each.", "our_tests": "These are of samples from all our crystals. Of 62 boundaries searched again, about three times as long and from other seeds, 4 fell by 3 to 5% in energy and no other by over 1%. In 30, grains 1.7 times as thick changed the energy by 1.3% on average (at most 6.5%), and the excess volume by 0.03 Å (10% of its mean). Relaxing 13 again, with no symmetry and the program's own tolerances and test for saddles, left 12 within 0.5%, while one grain of the other transformed. On six, VASP's r²SCAN was within 3% of our DFT code's in the work of separation, and in the energy within 4%, or 0.003 J/m² for a twin of 0.02.", "doubts": ["Its work of separation is an upper bound, as a larger repeat or a further search may find a weaker cut.", "Some of these results are doubtful; see the notes after them."], "geometry": {"relation": "The upper grain is the lower one turned by 180° about the boundary's normal.", "disorientation_deg": 180, "lower_grain's_directions": {"x": "[010]", "y": "[-30-2]"}, "r²SCAN_lattice_constants_A": [12.257, 3.04, 5.809], "r²SCAN_beta_deg": 103.8, "space_group": "C2/m", "in_series": ["twins by 180° about the boundary's normal"]}, "boundary_energy_J_m2": {"r²SCAN": 1.0, "HSE06": 0.97, "PBEsol": 0.924}, "work_of_separation_J_m2": {"r²SCAN": 1.74, "HSE06": 1.38, "PBEsol": 1.53}, "agreement": "The methods agree on the sign of the boundary's energy, and span 8% of r²SCAN's value. The methods agree on the sign of the work of separation, and span 21% of r²SCAN's value.", "r²SCAN_plain_faces": {"about": "r²SCAN relaxed the perfect crystal's slab, 14 Å thick or more and in its smallest repeat, at the flat cut on this plane that the potential found weakest. Where the grains' planes differ, it's the mean of their two slabs. Those faces may be polar, and then lie far above the reconstructed ones that a real crystal would have. The work to those faces is the work of that cleaving less the boundary's energy.", "work_of_cleaving_the_perfect_crystal_J_m2": 2.92, "work_of_separation_to_those_faces_J_m2": 1.92}, "r²SCAN_form": {"about": "A bond joins unlike atoms within 2.6 Å, so any between like atoms go uncounted. An atom is disturbed if its nearest shells, of twelve or more atoms, lie, as a root mean square, over a tenth of the shortest bond from their places in either grain. A hole's radius is the distance from its middle to the nearest nucleus. Counts are for one boundary.", "excess_volume_A3_per_A2": 0.19, "repeat_in_coincidence_cells": 1, "repeat's_area_A2": 54.4, "the_boundary's_plane_is": "no mirror or glide plane", "disturbed_atoms_per_nm2": 99.2, "net_bonds_missing_per_nm2": 1.8, "bonds_cut_in_separation_per_nm2": 18.4, "shortest_distances_A": {"bicrystal": {"Ga–Ga": 2.94, "Ga–O": 1.8, "O–O": 2.47}, "bulk": {"Ga–Ga": 3.04, "Ga–O": 1.83, "O–O": 2.62}}, "roomiest_hole's_radius_A": {"bicrystal": 2.16, "bulk": 1.92}}, "r²SCAN_sites": {"about": "The 12 most disturbed of the boundary's unlike sites, and then the bulk's. The bulk's charges and moments are each element's mean.", "columns": ["element", "height_over_the_boundary_A", "in_each_repeat", "bonds", "shortest_bond_A", "mean_bond_A", "voronoi_volume_A3", "bader_charge_e"], "rows": [["Ga", -1.33, 1, 4, 1.86, 1.87, 9.9, 1.96], ["Ga", 1.41, 1, 4, 1.85, 1.89, 10.1, 1.95], ["Ga", -1.13, 1, 6, 1.85, 1.99, 7.9, 2.03], ["O", -1.19, 1, 3, 1.8, 1.89, 12.4, -1.34], ["Ga", 1.75, 1, 4, 1.84, 1.88, 10.4, 1.95], ["O", 0.81, 1, 4, 1.84, 2.02, 10.6, -1.32], ["Ga", 1.11, 1, 6, 1.82, 1.98, 7.8, 2.03], ["O", 1.45, 1, 3, 1.89, 1.9, 13.8, -1.32], ["O", -2.38, 1, 3, 1.87, 1.88, 13.7, -1.31], ["O", -0.85, 1, 4, 1.87, 2.02, 11.0, -1.33], ["Ga", -2.34, 1, 4, 1.8, 1.84, 9.8, 1.96], ["O", 2.45, 1, 3, 1.88, 1.93, 12.4, -1.31], ["Ga", "bulk", null, 4, 1.83, 1.84, 9.9, 1.99], ["Ga", "bulk", null, 6, 1.94, 2.0, 8.1, 1.99], ["O", "bulk", null, 3, 1.83, 1.91, 12.2, -1.33], ["O", "bulk", null, 4, 1.87, 2.01, 10.8, -1.33], ["O", "bulk", null, 3, 1.84, 1.87, 11.5, -1.33]]}, "band_edges_eV": {"about": "The bicrystal's levels are of its sampled k-points alone, which can miss their extremes by tenths of an eV, and a level within about 0.05 eV of an edge can't be told from it. The grains' edges are the perfect crystal's, aligned by the potentials at the atoms in their middles, and where the grains differ, the edge nearer to midgap is taken, and their offset alone narrows the cell's gap. A level beyond its edge, or a gap wider than the crystal's, comes from that sampling or the thin grains, and means only that no level was found in the gap there.", "r²SCAN": {"gap": 2.29, "the_perfect_crystal's_gap": 3.03, "highest_filled_level_over_the_valence_edge": 0.42, "lowest_empty_level_over_the_conduction_edge": -0.26, "upper_grain's_edges_over_the_lower's": 0.06}, "HSE06": {"gap": 3.39, "the_perfect_crystal's_gap": 4.19, "highest_filled_level_over_the_valence_edge": 0.46, "lowest_empty_level_over_the_conduction_edge": -0.27, "upper_grain's_edges_over_the_lower's": 0.06}, "PBEsol": {"gap": 1.6, "the_perfect_crystal's_gap": 2.23, "highest_filled_level_over_the_valence_edge": 0.38, "lowest_empty_level_over_the_conduction_edge": -0.22, "upper_grain's_edges_over_the_lower's": 0.04}}, "r²SCAN_other_forms": [{"repeat_in_coincidence_cells": 1, "boundary_energy_J_m2": 1.077, "excess_volume_A3_per_A2": 0.38}, {"repeat_in_coincidence_cells": 1, "boundary_energy_J_m2": 1.079, "excess_volume_A3_per_A2": 0.36}], "r²SCAN_structure": {"about": "The relaxed bicrystal, in Cartesian Å. One boundary lies at z = 15.63, and the other at about -1.", "cell": [[3.04, 0.0, 0.0], [1.52, 17.911, 0.0], [0.581, 5.077, 31.269]], "atoms": ["O 1.74 14.90 0.00", "Ga 0.35 1.45 0.14", "O 2.41 4.66 0.22", "Ga 3.04 10.68 0.43", "O 2.81 8.70 0.50", "O 3.12 12.53 0.87", "Ga 1.61 13.53 1.15", "O 1.86 1.80 1.18", "O 3.24 16.42 1.76", "Ga 2.79 5.51 1.78", "O 1.28 6.56 1.81", "O 1.43 10.38 1.89", "Ga 1.40 8.44 2.02", "Ga 1.70 16.28 2.85", "O 1.59 14.25 2.88", "Ga 1.74 1.27 2.98", "O 1.74 18.22 3.11", "O 2.98 4.41 3.23", "O 2.93 8.44 3.26", "Ga 1.50 11.06 3.68", "O 3.03 12.08 3.76", "Ga 3.08 13.97 4.23", "O 3.10 15.98 4.25", "Ga 1.48 4.37 4.46", "O 1.56 2.33 4.51", "O 1.47 6.32 4.70", "Ga 2.99 7.37 4.79", "O 1.51 10.13 5.28", "O 1.55 13.91 5.42", "O 4.55 17.99 5.80", "Ga 3.03 16.94 5.82", "O 3.05 4.07 5.82", "Ga 3.05 2.03 5.91", "Ga 3.03 10.09 6.50", "O 3.03 8.12 6.52", "O 3.04 11.95 6.92", "Ga 1.52 12.97 6.97", "O 1.52 2.02 7.11", "O 3.04 15.89 7.33", "Ga 3.04 4.94 7.47", "O 1.52 5.96 7.52", "O 1.53 9.79 7.93", "Ga 1.53 7.82 7.94", "Ga 1.51 15.88 8.53", "O 1.51 13.84 8.62", "Ga 3.05 18.88 8.62", "O 4.56 17.83 8.64", "O 3.01 4.00 9.02", "O 3.05 7.78 9.17", "Ga 1.57 10.54 9.65", "O 3.08 11.59 9.74", "O 3.00 15.58 9.93", "Ga 3.08 13.55 9.99", "O 1.46 1.93 10.19", "Ga 1.48 3.94 10.22", "O 1.53 5.84 10.68", "Ga 3.06 6.85 10.77", "O 1.63 9.47 11.18", "O 1.58 13.50 11.21", "O 4.34 17.60 11.33", "Ga 2.82 16.64 11.46", "O 2.97 3.66 11.56", "Ga 4.38 19.54 11.59", "Ga 3.15 9.47 12.43", "O 3.13 7.53 12.56", "O 3.28 11.35 12.64", "Ga 1.77 12.40 12.66", "O 2.84 19.40 12.68", "O 2.70 16.11 13.26", "Ga 2.95 4.39 13.29", "O 1.44 5.38 13.58", "O 1.75 9.21 13.95", "Ga 1.52 7.23 14.01", "O 2.15 13.25 14.23", "Ga 4.21 16.46 14.30", "O 2.81 3.01 14.44", "Ga 2.79 19.72 14.50", "O 4.21 18.27 14.79", "O 2.98 7.04 15.30", "Ga 3.73 13.23 15.42", "Ga 2.17 10.22 15.50", "O 3.70 11.25 15.52", "O 3.98 15.21 15.65", "O 2.70 19.82 16.44", "Ga 4.11 18.33 16.74", "O 2.57 17.18 16.81", "O 2.42 13.39 16.84", "Ga 2.68 6.50 17.04", "Ga 2.48 15.36 17.08", "O 2.64 4.57 17.08", "O 2.37 9.33 17.13", "Ga 1.12 3.49 17.39", "O 1.15 6.94 18.08", "O 4.02 15.15 18.30", "Ga 0.93 9.61 18.38", "O 4.00 11.51 18.44", "O 4.13 18.87 18.48", "Ga 2.49 12.56 18.50", "O 2.61 21.02 19.24", "Ga 2.60 18.95 19.56", "O 2.51 9.36 19.65", "Ga 4.08 16.06 19.88", "O 2.56 17.06 19.94", "O 2.63 5.41 19.98", "Ga 1.11 6.42 20.01", "O 2.52 13.36 20.15", "Ga 2.60 3.49 20.53", "O 4.11 19.36 20.90", "Ga 2.54 10.31 21.25", "O 4.06 11.34 21.36", "Ga 4.05 13.27 21.37", "O 1.08 7.47 21.51", "O 4.07 15.24 21.57", "O 1.08 3.64 21.69", "Ga 4.08 18.41 22.47", "O 2.56 17.39 22.64", "Ga 2.59 7.49 22.79", "O 2.56 13.50 22.79", "O 2.58 9.49 22.93", "Ga 2.55 15.50 22.93", "O 2.59 5.60 23.08", "Ga 1.06 4.58 23.24", "O 4.06 19.35 24.02", "O 1.07 7.75 24.14", "O 4.06 15.52 24.20", "Ga 1.09 9.72 24.34", "O 4.12 11.65 24.35", "Ga 2.60 12.68 24.46", "O 2.55 21.53 24.82", "Ga 2.54 19.50 25.18", "O 2.62 9.62 25.56", "Ga 4.03 16.57 25.70", "O 2.51 17.57 25.73", "O 2.58 5.92 25.77", "Ga 1.06 6.93 25.83", "O 2.63 13.62 26.06", "Ga 4.06 21.95 26.15", "O 4.05 19.88 26.48", "Ga 2.65 10.43 27.22", "O 2.53 22.03 27.23", "O 1.14 11.48 27.27", "Ga 4.21 13.38 27.33", "O 1.12 7.84 27.41", "O 3.99 16.05 27.63", "Ga 4.02 19.50 28.32", "O 2.77 13.66 28.58", "O 2.50 18.42 28.63", "Ga 2.66 7.63 28.63", "Ga 2.46 16.49 28.67", "O 2.72 9.60 28.88", "O 2.57 5.81 28.91", "Ga 2.55 22.57 28.97", "O 3.96 21.08 29.27", "O 1.16 7.78 30.06", "O 1.44 11.73 30.19", "Ga 2.97 12.77 30.21", "Ga 1.41 9.76 30.30", "O 2.16 15.94 30.42", "O 2.45 22.63 30.92", "Ga 3.87 21.18 31.21"]}, "notes_on_the_results": {"doubts": ["The grains are distorted even in their middles (an atom's neighbours lie up to 0.25 Å from their places), so the two boundaries interact. ", "Its other forms may differ from it only in their grains' thickness."]}, "run_times": ["search for the boundary's low forms, on the learned potential NEP89 (in LAMMPS) and the learned potential PET-MAD, 4 runs: 1,636 to 2,167 s each on 16 vCPUs (AMD EPYC, Intel Xeon).", "r²SCAN relaxation of the bulk, in our DFT code (10 atoms): 30 s on 16 vCPUs (AMD EPYC).", "r²SCAN relaxation of one form of the boundary, with single points of it and of the perfect crystal, in our DFT code, 4 runs (160 to 170 atoms): 183 to 693 s each on 16 vCPUs (AMD EPYC, Intel Xeon).", "r²SCAN single points of the bicrystal and the perfect crystal, in our DFT code (160 atoms): 165 s on 16 vCPUs (AMD EPYC).", "search for the weakest cut, on the learned potential PET-MAD (160 atoms): 338 s on 16 vCPUs (AMD EPYC).", "r²SCAN relaxation and single point of the cleaved cell, in our DFT code, 2 runs (80 to 160 atoms): 12 to 19 s each on one H100.", "HSE06 relaxation of the bulk, in our DFT code (10 atoms): 154 s on 16 vCPUs (AMD EPYC).", "HSE06 single points of the bicrystal and the perfect crystal, in our DFT code (160 atoms): 92 s on one H100.", "HSE06 single point of the cleaved cell, in our DFT code (160 atoms): 82 s on one H100.", "PBEsol relaxation of the bulk, in our DFT code (10 atoms): 39 s on 16 vCPUs (AMD EPYC).", "PBEsol single points of the bicrystal and the perfect crystal, in our DFT code (160 atoms): 17 s on one H100.", "PBEsol single point of the cleaved cell, in our DFT code (160 atoms): 18 s on one H100.", "r²SCAN single points of the bicrystal and the perfect crystal, in our DFT code, 2 runs (160 to 170 atoms): 15 s each on one H100.", "search for the perfect crystal's weakest flat cut, on the learned potential PET-MAD (80 atoms): 160 s on 8 vCPUs (AMD EPYC)."]}